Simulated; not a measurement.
{"formula": "CH2O2·HF", "space_group": "Pnma", "property": "Bader charges", "method": {"name": "r²SCAN+rVV10, with Bader's analysis of the density", "program": "our DFT code", "known_error": "In our tests on over 100 crystals, our DFT code's and VASP's mean charges of an element differed by 0.01 e in the median, and by about 0.3 e at most, in perchlorates, where our DFT code's match a calculation with all the electrons."}, "notes": ["Sites are numbered by element in the order of the structure's list, and are given only where an element's atoms differ by 0.05 e or more.", "A Bader charge is not an oxidation state: in a salt it's usually smaller, and in an alloy it also counts how the atoms share the space.", "Our own script averages the atoms' charges, and gives any maximum of the density on a bond between two like atoms of a non-metal or metalloid to those atoms.", "The remaining notes are on the crystal's structure and ground state.", "In a crystal of molecules, the gap in r²SCAN+rVV10 was typically 35 to 45% narrower than by G₀W₀ in our tests."], "values": {"mean_charges_e": {"C": 1.67, "H": 0.53, "O": -1.24, "F": -0.78}, "charges_of_unlike_sites_e": {"H1": 0.19, "H2": 0.67, "H3": 0.73}, "mean_basin_volumes_Å3": {"C": 5.8, "H": 2.4, "O": 15.4, "F": 18.0}}, "structure": {"cell": {"a": 6.465, "b": 5.335, "c": 7.166}, "sites": [["C", "4c", 0.2446, 0.25, 0.1224], ["H", "4c", 0.0913, 0.25, 0.0586], ["H", "4c", 0.1194, 0.25, 0.365], ["H", "4c", 0.3868, 0.25, 0.8145], ["O", "4c", 0.2593, 0.25, 0.3022], ["O", "4c", 0.4038, 0.25, 0.0264], ["F", "4c", 0.3796, 0.25, 0.6791]], "relaxed_in": "r²SCAN+rVV10", "starting_structure": "a measured one from the Crystallography Open Database"}, "ground_state": {"method": "r²SCAN+rVV10", "program": "our DFT code", "energy_above_hull_meV_per_atom": 111, "magnetic_order": "none"}, "notes_on_the_results": {"notes": ["The remaining notes are on the crystal's structure and ground state.", "Its volume ends 9% smaller than in the measured structure from which it began. The calculation leaves out thermal and zero-point expansion."]}, "run_times": {"this_property": ["Our DFT code, r²SCAN+rVV10 single point with Bader charges (28 atoms, 160 k-points): 20 s on 16 vCPUs (Intel Xeon)."]}}